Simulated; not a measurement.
{"formula": "AgZn4Ga", "space_group": "C2/m", "property": "relaxed structure and formation energy", "method": {"name": "r²SCAN", "program": "dft", "known_error": "On alloys and other crystals with few anions or none in our tests, it missed measured formation enthalpies by 0.05 eV per atom and volumes by 1.5% on average. Its competing phases and elements may have used any of our builds. Put on one zero, their energies agreed within 0.13 meV per atom in nine of ten, but about one magnetic run in fifty ended in another state."}, "notes": ["The hull is built from a list of measured and predicted phases of these elements, in the same method. Most of those were relaxed by a learned potential and then loosely by DFT, which in a few left the potential's cell as it was.", "In our tests the cohesive energies of 22 transition metals missed by 0.4 eV per atom on average, and a compound carries its elements' errors in proportion.", "The states at the Fermi level are averaged over about 0.1 eV.", "A label such as Zn1 counts that element's sites, in the structure's order.", "The formation energy is relative to fcc Ag, hcp Zn and α-Ga.", "Our list of phases has no other structure of this formula, so none was compared."], "structure": {"cell": {"a": 5.383, "b": 7.962, "c": 4.577, "beta": 107.51}, "sites": [["Ag", "2a", 0, 0, 0], ["Zn", "4g", 0, 0.3349, 0], ["Zn", "4h", 0, 0.1696, 0.5], ["Ga", "2d", 0, 0.5, 0.5]], "relaxed_in": "r²SCAN", "before_relaxation": {"source": "a calculated one from the Alexandria database", "space_group": "C2/m", "cell": {"a": 4.838, "b": 8.014, "c": 5.105, "beta": 96.9}, "sites": [["Ag", "2a", 0, 0, 0], ["Zn", "4g", 0, 0.3342, 0], ["Zn", "4h", 0, 0.1665, 0.5], ["Ga", "2d", 0, 0.5, 0.5]]}}, "values": {"formation_energy_eV_per_atom": 0.043, "energy_above_hull_meV_per_atom": 72, "cohesive_energy_eV_per_atom": 1.89, "band_gap_eV": 0.0, "states_at_fermi_level_per_eV_per_atom": 0.26, "unenhanced_sommerfeld_coefficient_mJ_per_K2_per_mol_of_atoms": 0.62, "density_g_per_cm3": 7.79, "volume_Å3_per_atom": 15.59, "magnetic_order": "none", "dimensions_of_bonding": 3, "is_polar": false, "nearest_neighbours_Å": {"Zn–Ga": 2.63, "Zn–Zn": 2.63, "Ag–Zn": 2.66}, "neighbours": {"Ag": "10 Zn (4 at 2.66, 2 at 2.67 and 4 at 3.00 Å) and 2 Ga at 2.96 Å [cuboctahedron]", "Zn1": "7 Zn (3 at 2.63 to 2.64 and 4 at 2.96 to 3.01 Å), 2 Ga at 2.64 Å and 3 Ag (1 at 2.67 and 2 at 3.00 Å) [cuboctahedron]", "Zn2": "3 Ga (1 at 2.63 and 2 at 3.01 Å), 7 Zn at 2.64 to 2.98 Å and 2 Ag at 2.66 Å [cuboctahedron]", "Ga": "10 Zn (2 at 2.63, 4 at 2.64 and 4 at 3.01 Å) and 2 Ag at 2.96 Å [cuboctahedron]"}, "lowest_mixture_of_other_formulas": [{"formula": "AgZn5", "space_group": "P-62m", "share_of_atoms": 0.667, "formation_energy_eV_per_atom": -0.032, "structure_is_from": "OQMD"}, {"formula": "AgZn2", "space_group": "Fd-3m", "share_of_atoms": 0.167, "formation_energy_eV_per_atom": -0.048, "structure_is_by_analogy": true}, {"formula": "Ga", "share_of_atoms": 0.167}], "energy_above_that_mixture_meV_per_atom": 72}, "notes_on_the_results": {"notes": ["DFT reaches this structure both by itself and after a learned potential has taken the relaxation's first steps. No distortion of lower symmetry was looked for, except any that an order of spins or orbitals brings, so the crystal may be unstable against one.", "No lower state came from starting with parallel spins."]}, "run_times": {"relaxation_and_ground_state": ["The learned potential PET-MAD, first guess at the structure, which DFT may not use (6 atoms): 10 s on 4 vCPUs (Intel Xeon).", "r²SCAN single point, 6 runs (6 atoms): from 8 s (96 k-points, spin-polarised) to 23 s (972 k-points) on 4 vCPUs (AMD EPYC), summing to 80 s.", "r²SCAN relaxation, 4 runs (6 atoms): from 17 s (972 k-points, 8 steps) to 22 s (448 k-points, 15 steps) on 16 vCPUs (AMD EPYC), summing to 76 s.", "r²SCAN relaxation (6 atoms, 180 k-points, 7 steps): 14 s on 4 vCPUs (AMD EPYC).", "r²SCAN single point with band energies (6 atoms, 504 k-points, bands at 672 k-points): 6 s on 16 vCPUs (AMD EPYC).", "Together these used 29 vCPU-minutes."]}}